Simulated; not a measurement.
{"formula": "RbLiHfS3", "space_group": "Cmcm", "property": "effective masses", "method": {"name": "r²SCAN without spin–orbit coupling or phonons, as the bare bands' conductivity masses, averaged over each edge's carriers at 300 K", "program": "The DFT code and BoltzTraP2 26.3.1", "known_error": "In our tests against HSE06 with spin–orbit coupling, r²SCAN's mean masses were 8% off for the electrons of 12 semiconductors and 13% off for the holes of nine, which were mostly too light."}, "notes": ["A carrier's mass is the harmonic mean over directions.", "The distance to the next band is the least at one k-point, among the states within 0.1 eV of the edge.", "Values are capped at 50 mₑ. A heavier mass is only rough, and the interpolation's noise can make it far too light.", "Coordinates of k are in the reciprocal axes of the conventional cell.", "The remaining notes are on the crystal's structure and ground state.", "The gap in r²SCAN is typically 20 to 30% too narrow, by our tests."], "structure": {"cell": {"a": 3.789, "b": 14.504, "c": 9.967}, "sites": [["Rb", "4c", 0, 0.2624, 0.25], ["Li", "4c", 0, 0.5432, 0.25], ["Hf", "4a", 0, 0, 0], ["S", "4c", 0, 0.9517, 0.25], ["S", "8f", 0, 0.3837, 0.5433]], "relaxed_in": "r²SCAN", "starting_structure": "a calculated one, made by putting other elements into a structure from the Materials Project or the Crystallography Open Database and relaxing it with the learned potential PET-OMat"}, "values": {"electron_mass_mₑ": 0.58, "electron_masses_by_direction_mₑ": {"along c": 0.32, "along a": 0.49, "along b": "over 50"}, "electron_density_of_states_mass_mₑ": 1.7, "effective_density_of_conduction_states_at_300_K_per_cm3": 5.8e+19, "conduction_bottom_at": "zone-boundary point k = (0.5, 0.5, 0)", "distance_to_the_next_conduction_band_eV": 0.89, "hole_mass_mₑ": 0.6, "hole_masses_by_direction_mₑ": {"along a": 0.28, "along c": 0.78, "along b": 8.1}, "hole_density_of_states_mass_mₑ": 1.0, "effective_density_of_valence_states_at_300_K_per_cm3": 2.6e+19, "valence_top_at": "Γ", "distance_to_the_next_valence_band_eV": 0.06}, "ground_state": {"method": "r²SCAN", "program": "dft", "energy_above_hull_meV_per_atom": 6, "magnetic_order": "none"}, "notes_on_the_results": {"notes": ["Electrons, whose edge lies at the zone-boundary point k = (0.5, 0.5, 0): 0.32 mₑ along c, 0.49 along a and 420 along b, with a harmonic mean of 0.58. Their density-of-states mass, with all bands and valleys, is 1.74 mₑ. At the edge's own wavevector, the next band lies 1.01 eV higher. Among the states within 0.1 eV of the edge, that vertical distance falls to about 0.89 eV."]}, "run_times": {"this_property": ["r²SCAN single point with band energies, 6 runs (12 atoms, 48 k-points): from 6 s (bands at 64 k-points) to 22 s (bands at 206 k-points) on 16 vCPUs, summing to 84 s.", "r²SCAN single point with band energies (12 atoms, 48 k-points, bands at 1 k-point): 9 s on 4 vCPUs (Intel Xeon).", "BoltzTraP2, band interpolation and Boltzmann transport (12 atoms, 6 bands, 636 irreducible k-points): 29 s on 4 vCPUs (AMD EPYC).", "Together these used 25 vCPU-minutes."]}}